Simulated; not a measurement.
{"formula": "Sr3Pt2Sn3", "space_group": "Cmcm", "property": "electric field gradients and quadrupole couplings", "method": {"name": "r²SCAN", "program": "dft", "known_error": "These runs use's own PAW data, which differ from the ground state's."}, "notes": ["The gradients are for atoms at rest. Vzz is the tensor's principal value of largest size. A coupling is the size of eQVzz/h, for the isotope's tabulated quadrupole moment Q (Stone, IAEA, INDC(NDS)-0833, 2021). A site's number counts its element's sites in the structure's order.", "Spin–orbit coupling is left out, which can move the gradients at and beside Pt and Sn. In our tests it moved some heavy elements' by next to nothing, and Bi's in Bi₂Se₃ by over half.", "We haven't compared a gradient at Pt with measurement, so the known error doesn't cover it."], "caution": "Some of these results are doubtful; see the notes after them.", "values": {"sites": {"Sr1": {"Vzz_1e21_V_per_m2": 2.31, "asymmetry": 0.5, "isotope": "87Sr", "quadrupole_coupling_size_MHz": 17.1, "highest_NQR_line_MHz": 2.79}, "Sr2": {"Vzz_1e21_V_per_m2": -3.59, "asymmetry": 0.88, "isotope": "87Sr", "quadrupole_coupling_size_MHz": 26.4, "highest_NQR_line_MHz": 4.12}, "Pt": {"Vzz_1e21_V_per_m2": 13.7, "asymmetry": 0.15, "Vzz_axis": "at 89° to its shortest bond (to Sn)"}, "Sn1": {"Vzz_1e21_V_per_m2": 4.3, "asymmetry": 0.45}, "Sn2": {"Vzz_1e21_V_per_m2": 16.0, "asymmetry": 0.52}}}, "structure": {"cell": {"a": 4.695, "b": 11.563, "c": 16.105}, "sites": [["Sr", "4c", 0, 0.1389, 0.25], ["Sr", "8f", 0, 0.4274, 0.1106], ["Pt", "8f", 0, 0.287, 0.6044], ["Sn", "4c", 0, 0.8382, 0.25], ["Sn", "8f", 0, 0.1452, 0.0361]], "relaxed_in": "r²SCAN", "starting_structure": "a calculated one from the Alexandria database"}, "ground_state": {"method": "r²SCAN", "program": "dft", "energy_above_hull_meV_per_atom": 25, "magnetic_order": "none"}, "notes_on_the_results": {"notes": ["Among the atoms of Pt, Vzz lies along 2 different directions.", "By Löwdin's projections in the DFT code, Pt's d orbitals hold 9.08 electrons, and dxy + dx²−y² − (dxz + dyz)/2 − dz² is −0.04, with z along the axis of Vzz. These counts move charge from anions to cations, so they compare only between sites with like neighbours, and to about 0.03 electron. A positive imbalance makes Vzz more positive, but uneven p orbitals, which aren't counted, often outweigh it.", "The gradient at Pt is what is left of large parts that cancel.", "At Sr1, Sr2, Sn1 and Sn2, a coarser mesh of k-points may change the gradient by up to a quarter, or by 0.04 × 10²¹ V/m² where it is small.", "Where the asymmetry is near 1, Vzz's sign and axis say little."]}, "run_times": {"this_property": ["r²SCAN single point with electric field gradients (16 atoms, 480 k-points): 5.7 min on 4 vCPUs (Intel Xeon).", "r²SCAN single point with electric field gradients on a coarser k-mesh as a check (16 atoms, 288 k-points): 77 s on 4 vCPUs (Intel Xeon).", "r²SCAN single point (16 atoms, 288 k-points): 28 s on 16 vCPUs (AMD EPYC).", "Together these used 35 vCPU-minutes."]}}